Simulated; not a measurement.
{"formula": "Ag2Mo3O10", "space_group": "C2/m", "property": "orbital make-up of the electronic states", "method": {"name": "r²SCAN, with Löwdin's projections of the states", "program": "our DFT code", "known_error": "In our tests on 61 crystals, our DFT code and VASP agreed within 0.05 eV on a centre and 1 point on a share nine times in ten, but another choice of orbitals often changes a share by 10 to 60% of itself, and typically moves a centre by 0.1 eV, or by 0.3 for an early metal's d and 0.7 for a metal's p."}, "notes": ["Our DFT code projects the states on free atoms' orbitals, made orthogonal by Löwdin's method, and our own script averages over energy, so counts and shares are approximate.", "A shell's centre is the mean energy of the middle 80% of its filled states, over all its element's atoms, and its marks are the means around their 10% and 90% points. Its count includes its share of the bonds, so a formally empty shell has one too.", "What a shell has below the lowest energy that is counted, as in the 2s bands of N, O and F, is left out, so its count can be short.", "Energies are from the valence-band top, and states are counted down to −12 eV. A shell may have gaps between its marks, so its centre is a mean and needn't be a level. Weight in a distant band can pull a mark far out, and the centre too.", "The shares of the highest filled and the lowest empty state are means over any states that are degenerate with them. Those within 0.3 eV can differ, since a flatter band nearby can outweigh that state.", "The rest of the states lies in shells that aren't named, such as most elements' outer s, or in no orbital, as between the atoms. Most metals' empty p shells aren't projected on, so their neighbours' counts and shares take in part of that weight.", "The remaining notes are on the crystal's structure and ground state.", "r²SCAN puts Cu's and Ag's filled d levels too high, so such a compound's gap is typically 0.8 to 1.5 eV too narrow, and can close."], "values": {"filled_shells": {"Ag 4d": {"electrons_per_atom": 9.8, "centre_eV": -1.89, "lower_mark_eV": -3.8, "upper_mark_eV": -0.8}, "Mo 4d": {"electrons_per_atom": 3.3, "centre_eV": -5.53, "lower_mark_eV": -7.2, "upper_mark_eV": -3.1}, "O 2p": {"electrons_per_atom": 4.8, "centre_eV": -3.87, "lower_mark_eV": -6.4, "upper_mark_eV": -1.6}}, "shares_within_0.3_eV_of_the_valence_band_top_percent": {"O 2p": 51, "Ag 4d": 44, "Mo 4d": 3, "the rest": 2}, "shares_within_0.3_eV_of_the_conduction_band_bottom_percent": {"Mo 4d": 68, "O 2p": 28, "Ag 4d": 1, "the rest": 3}, "shares_of_the_highest_filled_state_percent": {"O 2p": 54, "Ag 4d": 44, "Mo 4d": 1, "the rest": 1}, "shares_of_the_lowest_empty_state_percent": {"Mo 4d": 75, "O 2p": 20, "Ag 4d": 1, "the rest": 5}}, "structure": {"cell": {"a": 17.953, "b": 5.85, "c": 9.602, "beta": 113.36}, "sites": [["Ag", "4i", 0.0315, 0, 0.3694], ["Ag", "4i", 0.2445, 0, 0.534], ["Mo", "4g", 0, 0.2534, 0], ["Mo", "4i", 0.3131, 0, 0.984], ["Mo", "4i", 0.4004, 0, 0.4329], ["O", "4e", 0.25, 0.25, 0], ["O", "4h", 0, 0.3015, 0.5], ["O", "4i", 0.0353, 0, 0.1429], ["O", "4i", 0.2807, 0, 0.7923], ["O", "4i", 0.3595, 0, 0.2334], ["O", "4i", 0.4636, 0, 0.8561], ["O", "8j", 0.0996, 0.2793, 0.982], ["O", "8j", 0.1439, 0.271, 0.5041]], "relaxed_in": "r²SCAN", "starting_structure": "a calculated one from the Alexandria database"}, "ground_state": {"method": "r²SCAN", "program": "our DFT code", "energy_above_hull_meV_per_atom": 128, "magnetic_order": "none"}, "run_times": {"this_property": ["Our DFT code, r²SCAN single point with density of states (30 atoms, 144 k-points, 700-point k-mesh for the density of states): 2.2 min on 16 vCPUs (Intel Xeon)."]}}